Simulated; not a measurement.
{"material": "amorphous Sb₃₅Ge₁₅Se₅₀", "nominal_atomic_percent": {"Ge": 15.0, "Sb": 35.0, "Se": 50.0}, "how_its_cells_were_made": "A learned potential (a NEP) cooled 6 melts of about 100 atoms (starting temperature 1200 K) at 0.7 K/ps, under 0.3 GPa, and another, PET-MAD, annealed them. VASP, in r²SCAN+rVV10 without spin, then relaxed each glass's atoms and volume at 0 K. The melts were cooled under a load, which was chosen to bring six trial glasses near their measured densities. So fast a quench leaves more disorder than a real glass has, and the composition may really crystallise or unmix.", "cell": "Number 6 of 6. One cell's values scatter about the glass's.", "atoms_in_the_cell": {"Ge": 15, "Sb": 36, "Se": 51}, "structure": {"method": "A learned potential's quench, last relaxed in r²SCAN+rVV10 by our DFT code.", "cubic_cell_side_angstrom": 14.402, "positions_angstrom": {"Ge": [[11.15, 10.51, 2.27], [5.08, 7.46, 14.09], [1.64, 6.94, 6.33], [9.87, 13.67, 13.88], [13.76, 1.08, 5.42], [0.15, 10.39, 10.14], [10.93, 8.24, 0.93], [0.4, 7.76, 1.0], [13.54, 4.72, 6.26], [8.05, 11.44, 4.39], [3.1, 1.58, 13.03], [12.7, 13.09, 11.31], [9.01, 6.25, 0.2], [7.16, 13.7, 4.8], [11.78, 11.48, 4.57]], "Sb": [[2.75, 9.81, 10.17], [13.97, 10.83, 6.03], [1.52, 4.01, 3.08], [3.59, 12.31, 11.28], [2.94, 4.69, 5.59], [3.05, 9.24, 2.88], [10.34, 3.3, 7.97], [13.44, 13.8, 2.14], [5.74, 4.81, 11.31], [2.93, 11.02, 7.52], [6.28, 3.86, 3.93], [5.82, 2.16, 7.68], [9.44, 13.92, 7.95], [13.61, 7.97, 9.36], [8.3, 9.79, 12.75], [11.52, 9.07, 12.74], [5.46, 7.42, 9.99], [8.93, 7.66, 3.93], [5.83, 11.26, 7.56], [1.09, 13.27, 5.75], [1.93, 12.18, 0.86], [3.95, 0.62, 2.85], [12.22, 1.81, 1.03], [9.94, 7.16, 9.37], [9.36, 2.41, 11.15], [2.75, 4.21, 13.65], [13.14, 12.03, 8.54], [0.45, 14.3, 8.43], [9.94, 4.09, 5.13], [5.83, 11.14, 1.08], [6.52, 7.28, 5.58], [14.21, 2.98, 11.89], [8.39, 2.75, 0.68], [8.75, 10.91, 10.11], [13.34, 6.91, 12.06], [3.38, 2.06, 9.27]], "Se": [[8.8, 0.76, 5.7], [1.82, 4.43, 11.16], [1.06, 7.96, 13.12], [3.56, 10.41, 14.2], [6.68, 8.67, 1.17], [9.92, 1.01, 1.9], [12.47, 4.62, 8.41], [10.47, 6.57, 5.73], [4.54, 2.22, 5.34], [9.83, 10.9, 5.91], [0.29, 3.75, 14.37], [7.91, 0.76, 9.66], [1.03, 3.41, 6.9], [7.84, 1.28, 12.97], [8.91, 11.54, 2.19], [8.04, 4.5, 10.21], [11.8, 13.92, 4.19], [4.79, 1.37, 11.32], [2.99, 12.19, 3.19], [6.66, 5.5, 13.87], [12.76, 6.75, 1.56], [7.59, 8.15, 8.7], [13.9, 11.15, 12.34], [10.21, 12.83, 11.33], [2.87, 13.41, 8.97], [5.89, 12.24, 10.07], [5.35, 13.61, 6.36], [0.99, 1.45, 3.54], [3.88, 14.27, 0.2], [1.62, 7.04, 8.74], [4.6, 4.38, 8.66], [1.09, 0.69, 12.12], [0.56, 9.89, 2.2], [7.3, 4.72, 6.22], [3.85, 3.24, 1.97], [5.07, 6.16, 3.69], [6.57, 0.17, 2.64], [11.99, 12.13, 0.65], [2.29, 6.77, 2.03], [13.79, 7.01, 5.61], [9.7, 7.21, 11.99], [10.89, 9.58, 9.26], [5.83, 8.93, 12.07], [12.52, 3.71, 4.38], [11.9, 0.7, 13.05], [6.11, 10.13, 4.66], [11.57, 0.99, 8.03], [8.63, 5.46, 2.61], [7.05, 12.07, 13.38], [10.21, 4.13, 13.89], [2.94, 8.84, 5.56]]}}, "density": {"method": "The volume that VASP's r²SCAN+rVV10 gave after the learned potential's quench.", "known_error": "It was about 4% under the measured density in 32 chalcogenide glasses and films.", "g_per_cm3": 5.28}, "thermal_conductivity": {"method": "Calculated by the harmonic theory of Allen and Feldman, in r²SCAN+rVV10 without spin, by our plane-wave PAW DFT code. That relaxed the cell's atoms again at its volume, to 0.003 eV/Å, and found its force constants by perturbation theory, at 300 eV and Γ. They were interpolated to 4×4×4 wavevectors, with the long-ranged forces of the Born charges. A mode's diffusivity sums its couplings to the others by the heat flux, and we gave that sum's delta function a Gaussian's standard deviation of 0.34 meV, which is four spacings of the lower half of the modes. The modes have Bose–Einstein statistics, and the structure is frozen at every temperature. Anharmonicity, the long free paths of sound waves, any electrons' heat and a film's interfaces are left out.", "known_error": "It usually reads low, and it failed its check on changes. For about 35 chalcogenide glasses and films at room temperature, it gave a median of about 0.75 of the measured value, and 0.6 to 1.15 for eight in ten. Most bulk selenides read about 0.7, as did Ge₂Sb₂Te₅, the best-measured film, while one laboratory's films and two Te-rich glasses mostly read high. It followed the changes among bulk Ge–Ga–Se glasses, but among like tellurides it did worse than assuming none. Other temperatures are unchecked, and many such glasses soften or crystallise below 600 K.", "at_300_k_w_per_m_k": 0.18, "along_x_y_and_z_at_300_k_w_per_m_k": [0.173, 0.188, 0.178], "by_temperature_w_per_m_k": {"100 K": 0.162, "150 K": 0.172, "200 K": 0.177, "250 K": 0.179, "300 K": 0.18, "400 K": 0.181, "500 K": 0.181, "600 K": 0.182}}, "dielectric_response": {"method": "Perturbation theory in r²SCAN+rVV10 by our DFT code, on one shifted k-point, with the ions' part from the harmonic modes at Γ. One soft mode can dominate that part in a cell.", "known_error": "These weren't checked against measurements, and defect levels in a quenched cell's gap can inflate them. In 99 chalcogenide cells the electronic constant was a median 6% above that of a method in VASP, and the static one 9%. In this cell, the program warned that the k-points may be too few for this response.", "electronic_dielectric_constant": 13.9, "static_dielectric_constant": 33.9, "mean_born_charges_e": {"Ge": 2.32, "Sb": 2.22, "Se": -2.25}}, "run_times": ["r²SCAN+rVV10 relaxation, perturbation theory with a field and Allen–Feldman sums in our DFT code (102 atoms): 1,159 s on 16 vCPUs (AMD EPYC)."]}